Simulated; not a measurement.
{"formula": "Sb2S3", "space_group": "Pnma", "property": "a dopant's or impurity's charge states, levels and formation energy", "of": {"defect": "Cu on Sb's site", "site": ["Sb", "4c", 0.029, 0.25, 0.1735]}, "series": ["Guests on Sb's site in Sb2S3 (Pnma)", "Cu on Sb's site in different crystals"], "results": {"r²SCAN+rVV10": {"method": {"name": "r²SCAN+rVV10 supercell at one k-point, searched from several starting structures in PBEsol, corrected for its size, and set against HSE06's band edges, with the energies of the states that are stable or nearly so from a larger supercell of 120 atoms at four k-points", "program": "VASP 6.6.1 for the supercells and the alignment of the band edges, and our DFT code for the host's permittivities, gap in HSE06 and competing phases, with our own scripts for the search, the relaxations and the size correction", "known_error": "As it's run here, against 45 measured levels of 3d metals on a site (19 in Si or Ge), this method was 0.21 eV off on average, or 17% of the gap (101% at worst), and mostly too high, where guessing mid-gap is 24% off. Any that it didn't find in the gap (8) count as at its edge. That missed our pass mark, since it often mistook the change from one guest to another. As it's run here, 30 levels of 3d metals were 0.19 eV from measured ones on average, or 22% of their mean depth, and mostly too high. Any that it didn't find in the gap (1) count as at its edge. The tests of the method as it's run here weren't blind: the calculation, and our rules for which values count, were refined after results on those cases had been seen, though nothing was fitted to them. With earlier builds and no larger supercell, a blind test passed our mark on 28 levels of Ti to Cu, nearly all in tetrahedral semiconductors, whose depths were 0.18 eV from measured ones on average (21% of the mean depth), though both in gaps of over 3.5 eV were 0.8 eV too high. Formation energies were checked only for 8 interstitial 3d metals in Si, and were 0.43 eV (16%) from measured ones on average, and mostly too low.", "formation_energies": "They are VASP's, all raised by 0.02 eV, which is our DFT code's difference from it on single points at a charge of −2, each with its own elements. That is because VASP's PAW files here are lighter."}, "values": {"host_band_gap_in_HSE06_eV": 1.83, "stable_charges": null, "transition_levels": [{"charges": "+2/0", "above_valence_band_eV": null, "below_conduction_band_eV": null}, {"charges": "0/-1", "above_valence_band_eV": null, "below_conduction_band_eV": null}, {"charges": "-1/-2", "above_valence_band_eV": 0.71, "below_conduction_band_eV": 1.11}, {"charges": "-2/-4", "above_valence_band_eV": null, "below_conduction_band_eV": null}], "formation_energy_with_fermi_level_at_valence_band_top_eV": {"+2": 0.17, "+1": 0.75, "0": null, "-1": 1.52, "-2": 2.24, "-3": 4.35, "-4": null}, "formation_energy_with_fermi_level_in_mid_gap_eV": null, "growth_for_these_energies": {"favours_the_defect": "most", "chemical_potentials_from_elements_at_0_K_eV": {"Cu": -0.6, "Sb": -0.76}, "in_equilibrium_with": ["solid CuS₂ from the Materials Project", "solid Cu₉Sb₄S₁₂ (structure by analogy)"]}, "unpaired_electrons": {"+2": 0, "0": 0, "-1": 1, "-2": 0, "-4": 0}, "capture_of_a_carrier": {"check_of_the_relaxation_energy": {"method": "r²SCAN+rVV10 in VASP, on its own structures, corrected for each cell's size", "in_the_first_supercell_at_one_k_point_eV": 0.49, "in_120_atoms_with_four_k_points_eV": 0.39, "note": "If the defect's level is nearly degenerate, those four can hide a real Jahn–Teller distortion, and that cell's value may itself be too low."}, "charge_before": -1, "captures": "electron", "zero_phonon_line_eV": 1.11, "relaxation_energy_eV": 0.49, "mean_phonon_energy_meV": 16, "huang_rhys_factor": 30.8, "classical_barrier_to_nonradiative_capture_eV": 0.2, "emission_peak_if_radiative_eV": 0.63, "emission_width_at_300_K_eV": 0.38}}, "bader_charges": {"method": "Bader's partition of r²SCAN+rVV10's density in our DFT code, on VASP's structures and spins, in units of e. They are usually much smaller than formal charges.", "by_the_cell's_charge": {"+2": {"guest": 0.7, "atom_that_it_replaces": 1.28, "nearest_neighbours": [{"element": "S", "count": 4, "mean_charge": -0.51, "in_the_perfect_crystal": -0.85}]}, "−1": {"guest": 0.7, "atom_that_it_replaces": 1.28, "nearest_neighbours": [{"element": "S", "count": 4, "mean_charge": -0.83, "in_the_perfect_crystal": -0.85}]}, "−2": {"guest": 0.51, "atom_that_it_replaces": 1.28, "nearest_neighbours": [{"element": "S", "count": 3, "mean_charge": -0.89, "in_the_perfect_crystal": -0.85}]}, "−4": {"guest": 0.5, "atom_that_it_replaces": 1.28, "nearest_neighbours": [{"element": "S", "count": 3, "mean_charge": -0.91, "in_the_perfect_crystal": -0.85}]}}}, "second_code": {"method": "Our DFT code repeated the stable states in r²SCAN+rVV10 as single points on VASP's structures and spins, with its own PAW files and its own energies of the elements. It then searched each for a lower electronic state, with the spin free and the atoms held. The structures, the band edges, any change in a larger supercell and any hydrogen-like estimate are taken from the first calculation, so those aren't checked.", "levels_above_valence_band": {"(−1/−2)": {"VASP_eV": 0.71, "dft_eV": 0.74, "difference_as_percent_of_the_gap": 1.5}}, "search_by_charge": {"+2": "It found no state more than 0.05 eV lower.", "−1": "It found no state more than 0.05 eV lower.", "−2": "It found no state more than 0.05 eV lower.", "−4": "It found no state more than 0.05 eV lower."}}, "g0w0": {"method": "Our DFT code ran G₀W₀ from r²SCAN, without spin–orbit coupling, on the host's own cell, with a k-mesh of 4×2×2, and on the defect's closed shells, with the supercell's 60 sites and one k-point. A closed shell's quasiparticle gives the level with the atoms held, and our own code corrects that for the cell's size, taking its charge as a point. VASP's energy of the relaxation that follows is added where an electron leaves, and subtracted where one arrives. A level that takes several electrons at once is the mean of its steps. These levels weren't converged in the cell's size or checked against measurements, and a d or f level can depend strongly on the functional from which G₀W₀ starts.", "host's_gap_eV": 1.91, "levels": {"(−1/−2)": {"r²SCAN+rVV10's_level_as_percent_of_HSE06's_gap": 39, "G₀W₀'s_level_above_its_valence_band_eV": 0.67, "as_percent_of_its_gap": 35, "steps": [{"from_charge": -2, "to_charge": -1, "G₀W₀'s_level_with_the_atoms_held_eV": 0.31, "r²SCAN+rVV10's_relaxation_energy_eV": 0.29, "change_in_a_larger_supercell_eV": 0.07}]}}}}, "HSE06": {"method": {"name": "HSE06 supercell at one k-point, with the atoms relaxed from where r²SCAN+rVV10 left them after a search in PBEsol, and corrected for its size, with r²SCAN+rVV10's changes of energy in a larger supercell of 120 atoms at four k-points", "program": "Our DFT code, after the semilocal runs in VASP 6.6.1, with our own scripts for the search, the relaxations and the size correction", "known_error": "As it's run here, against 45 measured levels of 3d metals on a site (19 in Si or Ge), this method was 0.18 eV off on average, or 16% of the gap (101% at worst), where guessing mid-gap is 24% off. Any that it didn't find in the gap (7) count as at its edge. That missed our pass mark, since it often mistook the change from one guest to another. As it's run here, 30 levels of 3d metals were 0.18 eV from measured ones on average, or 21% of their mean depth. Any that it didn't find in the gap (5) count as at its edge. The tests of the method as it's run here weren't blind: the calculation, and our rules for which values count, were refined after results on those cases had been seen, though nothing was fitted to them."}, "values": {"host_band_gap_eV": 1.84, "stable_charges": null, "transition_levels": [{"charges": "+2/+1", "above_valence_band_eV": 0.34, "below_conduction_band_eV": 1.5}, {"charges": "+1/-1", "above_valence_band_eV": null, "below_conduction_band_eV": null}, {"charges": "-1/-2", "above_valence_band_eV": 0.64, "below_conduction_band_eV": 1.19}, {"charges": "-2/-4", "above_valence_band_eV": null, "below_conduction_band_eV": null}]}}, "DD-RSH-CAM": {"method": {"name": "DD-RSH-CAM supercell at one k-point, with the atoms relaxed from where r²SCAN+rVV10 left them after a search in PBEsol, and also from where the other hybrid did, and corrected for its size, with r²SCAN+rVV10's changes of energy in a larger supercell of 120 atoms at four k-points", "program": "Our DFT code, after the semilocal runs in VASP 6.6.1, with our own scripts for the search, the relaxations and the size correction", "known_error": "As it's run here, against 42 measured levels of 3d metals on a site (19 in Si or Ge), this method was 0.23 eV off on average, or 19% of the gap (89% at worst), where guessing mid-gap is 24% off. Any that it didn't find in the gap (7) count as at its edge. That missed our pass mark, since it often mistook the change from one guest to another. It gave no value for 3 more. As it's run here, 27 levels of 3d metals were 0.44 eV from measured ones on average, or 51% of their mean depth. We count that as a miss. Any that it didn't find in the gap (7) count as at its edge. It gave no value for 3 more, which may be the harder ones. The tests of the method as it's run here weren't blind: the calculation, and our rules for which values count, were refined after results on those cases had been seen, though nothing was fitted to them."}, "values": {"host_band_gap_eV": 1.81, "stable_charges": null, "transition_levels": [{"charges": "+1/-1", "above_valence_band_eV": null, "below_conduction_band_eV": null}, {"charges": "-1/-2", "above_valence_band_eV": 1.15, "below_conduction_band_eV": 0.66}, {"charges": "-2/-4", "above_valence_band_eV": null, "below_conduction_band_eV": null}], "capture_of_a_carrier": {"check_of_the_relaxation_energy": {"method": "r²SCAN+rVV10 in VASP, on its own structures, corrected for each cell's size", "in_the_first_supercell_at_one_k_point_eV": 0.29, "in_120_atoms_with_four_k_points_eV": 0.34}, "charge_before": -2, "captures": "hole", "zero_phonon_line_eV": 1.15, "relaxation_energy_eV": 0.58, "mean_phonon_energy_meV": 19, "huang_rhys_factor": 31.3, "classical_barrier_to_nonradiative_capture_eV": 0.14, "emission_peak_if_radiative_eV": 0.57, "emission_width_at_300_K_eV": 0.42}}}}, "explaining_quantities": {"about": "These are for the first supercell, and the charges that came out stable, except those whose energy is only an estimate. Each functional relaxes from the last one's structure, and stops once it's predicted to gain under 8 meV more (16 in r²SCAN, after its first step), so distances may be a few hundredths of an Å off its own minimum, or still the last one's. One k-point can split bonds that should be equal, by as much as 6% for a soft centre in a narrow gap, and so a splitting of that size doesn't show a real distortion. A guest's move off its site may be false too. Orbitals are Kohn–Sham ones at the supercell's one k-point, which misses the band edges, and count from that functional's own valence-band top with no correction for the cell's charge, so they aren't transition levels. The nearest atoms needn't all be bonded.", "host_band_edges_on_r²SCAN+rVV10's_structure_with_the_mean_potentials_aligned": {"r²SCAN+rVV10": {"valence_band_top_eV": 0.0, "conduction_band_bottom_eV": 1.45}, "HSE06": {"valence_band_top_eV": -0.23, "conduction_band_bottom_eV": 1.6}}, "host_static_permittivity_in_r²SCAN_principal_values": [11.1, 76.5, 126.2], "r²SCAN+rVV10": {"moments_and_shares": "within VASP's atomic spheres", "nearest_atoms_of_the_replaced_atom_Å": {"S": [2.53, 2.54, 2.55, 3.11, 3.13, 3.16]}, "by_charge": {"+2": {"is_settled": false, "nearest_atoms_Å": {"S": [2.22, 2.22, 2.23, 2.24], "Sb": [3.52, 3.75]}, "guest_off_its_site_Å": 1.07, "largest_move_of_a_host_atom_Å": 1.38, "the_cell's_moment_μB": 0, "highest_filled_orbital": {"eV": -0.09, "percent_on_the_guest": 1}, "lowest_empty_orbital": {"eV": 0.3, "percent_on_the_guest": 29}}, "-1": {"is_settled": false, "nearest_atoms_Å": {"S": [2.28, 2.28, 2.35, 2.39], "Sb": [3.58, 3.81]}, "guest_off_its_site_Å": 0.91, "largest_move_of_a_host_atom_Å": 0.57, "the_cell's_moment_μB": 1, "moment_on_the_guest_μB": 0.33, "highest_filled_orbital": {"eV": 0.09, "percent_on_the_guest": 20}, "lowest_empty_orbital": {"eV": 0.6, "percent_on_the_guest": 44}}, "-2": {"is_settled": false, "nearest_atoms_Å": {"S": [2.23, 2.23, 2.23, 3.68], "Sb": [3.04, 3.99]}, "largest_move_of_a_host_atom_Å": 0.21, "the_cell's_moment_μB": 0, "highest_filled_orbital": {"eV": 0.35, "percent_on_the_guest": 42}, "lowest_empty_orbital": {"eV": 1.81, "percent_on_the_guest": 1}}, "-4": {"is_settled": false, "nearest_atoms_Å": {"S": [2.23, 2.23, 2.23, 3.72, 3.92], "Sb": [3.03]}, "guest_off_its_site_Å": 1.42, "largest_move_of_a_host_atom_Å": 1.04, "the_cell's_moment_μB": 0, "highest_filled_orbital": {"eV": 0.42, "percent_on_the_guest": 1}, "lowest_empty_orbital": {"eV": 1.77, "percent_on_the_guest": 3}}}}, "HSE06": {"moments_and_shares": "Hirshfeld's and Voronoi's, in our DFT code", "nearest_atoms_of_the_replaced_atom_Å": {"S": [2.51, 2.53, 2.53, 3.12]}, "by_charge": {"+2": {"is_settled": false, "nearest_atoms_Å": {"S": [2.2, 2.23, 2.23, 2.24]}, "guest_off_its_site_Å": 1.11, "largest_move_of_a_host_atom_Å": 1.43, "the_cell's_moment_μB": 0, "highest_filled_orbital": {"eV": -0.13, "percent_on_the_guest": 0}, "lowest_empty_orbital": {"eV": 0.71, "percent_on_the_guest": 21}}, "+1": {"is_settled": false, "nearest_atoms_Å": {"S": [2.29, 2.3, 2.33, 2.33]}, "guest_off_its_site_Å": 0.94, "largest_move_of_a_host_atom_Å": 0.9, "the_cell's_moment_μB": 1, "moment_on_the_guest_μB": 0.44, "highest_filled_orbital": {"eV": -0.15, "percent_on_the_guest": 2}, "lowest_empty_orbital": {"eV": 1.08, "percent_on_the_guest": 38}}, "-1": {"is_settled": false, "nearest_atoms_Å": {"S": [2.3, 2.3, 2.37, 2.43]}, "guest_off_its_site_Å": 0.86, "largest_move_of_a_host_atom_Å": 0.53, "the_cell's_moment_μB": 1, "moment_on_the_guest_μB": 0.43, "highest_filled_orbital": {"eV": -0.07, "percent_on_the_guest": 3}, "lowest_empty_orbital": {"eV": 1.16, "percent_on_the_guest": 39}}, "-2": {"is_settled": false, "nearest_atoms_Å": {"S": [2.27, 2.27, 2.27], "Sb": [3.13]}, "guest_off_its_site_Å": 1.27, "largest_move_of_a_host_atom_Å": 0.25, "the_cell's_moment_μB": 0, "highest_filled_orbital": {"eV": 0.16, "percent_on_the_guest": 18}, "lowest_empty_orbital": {"eV": 2.22, "percent_on_the_guest": 0}}, "-4": {"is_settled": false, "nearest_atoms_Å": {"S": [2.26, 2.27, 2.27], "Sb": [3.21]}, "guest_off_its_site_Å": 1.24, "largest_move_of_a_host_atom_Å": 1.08, "the_cell's_moment_μB": 0, "highest_filled_orbital": {"eV": 0.34, "percent_on_the_guest": 0}, "lowest_empty_orbital": {"eV": 2.24, "percent_on_the_guest": 1}}}}, "DD-RSH-CAM": {"moments_and_shares": "Hirshfeld's and Voronoi's, in our DFT code", "nearest_atoms_of_the_replaced_atom_Å": {"S": [2.51, 2.53, 2.53, 3.12]}, "by_charge": {"+1": {"is_settled": false, "nearest_atoms_Å": {"S": [2.32, 2.35, 2.37, 2.38]}, "guest_off_its_site_Å": 0.91, "largest_move_of_a_host_atom_Å": 0.88, "the_cell's_moment_μB": 1, "moment_on_the_guest_μB": 0.77, "highest_filled_orbital": {"eV": -0.18, "percent_on_the_guest": 0}, "lowest_empty_orbital": {"eV": 2.12, "percent_on_the_guest": 4}}, "-1": {"is_settled": false, "nearest_atoms_Å": {"S": [2.34, 2.34, 2.41, 2.46]}, "guest_off_its_site_Å": 0.82, "largest_move_of_a_host_atom_Å": 0.5, "the_cell's_moment_μB": 1, "moment_on_the_guest_μB": 0.77, "highest_filled_orbital": {"eV": -0.13, "percent_on_the_guest": 1}, "lowest_empty_orbital": {"eV": 2.22, "percent_on_the_guest": 1}}, "-2": {"is_settled": false, "nearest_atoms_Å": {"S": [2.31, 2.31, 2.32], "Sb": [3.22]}, "guest_off_its_site_Å": 1.19, "largest_move_of_a_host_atom_Å": 0.29, "the_cell's_moment_μB": 0, "highest_filled_orbital": {"eV": 0.03, "percent_on_the_guest": 8}, "lowest_empty_orbital": {"eV": 2.21, "percent_on_the_guest": 0}}, "-4": {"is_settled": false, "nearest_atoms_Å": {"S": [2.3, 2.31, 2.31], "Sb": [3.22]}, "guest_off_its_site_Å": 1.24, "largest_move_of_a_host_atom_Å": 1.07, "the_cell's_moment_μB": 0, "highest_filled_orbital": {"eV": 0.37, "percent_on_the_guest": 0}, "lowest_empty_orbital": {"eV": 2.21, "percent_on_the_guest": 1}}}}}, "structure": {"host": {"relaxed_in": "r²SCAN+rVV10", "relaxed_by": "our DFT code", "cell": {"a": 11.467, "b": 3.841, "c": 11.223}, "sites": [["Sb", "4c", 0.029, 0.25, 0.1735], ["Sb", "4c", 0.3524, 0.25, 0.9652], ["S", "4c", 0.0497, 0.25, 0.6223], ["S", "4c", 0.2047, 0.25, 0.3092], ["S", "4c", 0.3759, 0.25, 0.561]], "starting_structure": "a calculated one from the Materials Project"}, "defect_in_r²SCAN+rVV10": {"supercell_vectors_Å": [[0.0, 0.0, -11.223], [0.0, -11.467, 0.0], [-11.522, 0.0, 0.0]], "the_16_nearest_atoms_from_the_guest_by_charge_Å": {"+2, not settled": [["S", -0.76, 1.58, -1.36], ["S", 2.03, 0.85, 0.3], ["S", -0.04, -1.7, 1.44], ["S", -2.08, 0.83, -0.02], ["Sb", 1.94, -0.82, 2.82], ["Sb", -2.01, -0.86, 3.05], ["Sb", -0.09, 3.54, 1.34], ["Sb", 3.68, -0.41, -1.04], ["S", 1.73, -1.22, -3.38], ["S", -1.97, -1.27, -3.33], ["S", -0.11, -3.93, -1.23], ["Sb", -4.04, -0.55, -1.33], ["S", 1.83, 2.83, 3.07], ["S", 3.78, -2.05, 1.55], ["S", -3.89, -1.91, 1.51], ["S", -2.03, 2.78, 3.06]], "-1, not settled": [["S", -2.1, 0.64, 0.62], ["S", 2.12, 0.6, 0.61], ["S", 0.0, 1.21, -2.02], ["S", -0.01, -1.82, 1.55], ["Sb", 0.03, 3.2, 1.61], ["Sb", 1.96, -1.07, 3.09], ["Sb", -1.98, -1.08, 3.09], ["Sb", -3.82, -0.56, -0.66], ["Sb", 3.85, -0.57, -0.67], ["S", -1.93, -1.58, -3.07], ["S", 1.93, -1.58, -3.07], ["Sb", -1.84, 0.74, -3.82], ["Sb", 1.85, 0.75, -3.81], ["S", 0.01, -4.26, -0.95], ["S", -1.9, 2.56, 3.35], ["S", 1.95, 2.56, 3.35]], "-2, not settled": [["S", -2.02, -0.17, 0.94], ["S", -0.01, 0.79, -2.09], ["S", 2.02, -0.18, 0.94], ["Sb", 0.0, 2.44, 1.8], ["S", -0.02, -3.05, 2.07], ["Sb", -3.77, -1.22, -0.44], ["Sb", 3.79, -1.23, -0.44], ["S", 1.91, 3.54, 0.07], ["S", -1.92, 3.54, 0.07], ["S", 1.9, -2.18, -2.82], ["S", -1.92, -2.18, -2.82], ["Sb", 1.87, 0.12, -3.72], ["Sb", -1.86, 0.12, -3.72], ["Sb", 1.87, -1.93, 3.3], ["Sb", -1.92, -1.95, 3.31], ["S", 3.8, 0.77, -2.01]], "-4, not settled": [["S", 2.0, -0.25, 0.95], ["S", -2.02, -0.22, 0.92], ["S", -0.04, 0.74, -2.1], ["Sb", -0.01, 2.4, 1.85], ["S", -0.05, -3.05, 2.13], ["S", -1.92, 3.41, 0.2], ["S", 1.9, 3.45, 0.25], ["Sb", -3.77, -1.3, -0.43], ["Sb", 3.78, -1.34, -0.39], ["S", 1.86, -2.26, -2.81], ["S", -1.9, -2.26, -2.81], ["Sb", 1.9, 0.06, -3.69], ["Sb", -1.94, 0.01, -3.79], ["Sb", 1.86, -1.94, 3.33], ["S", 3.76, 0.67, -1.99], ["Sb", -1.96, -1.93, 3.34]]}}}, "notes": {"on all the methods": ["Charges from +2 to −4 were calculated, in a supercell of 60 atoms whose images lie 11.2 Å apart. There, at one mean-value k-point, away from Γ, VASP relaxed 186 defect structures with PBEsol, and then, with r²SCAN+rVV10, the best at each charge that the defect held. A relaxation stops, often at its first step in the second functional, once it is predicted to gain under 4 meV more in the first or 8 meV in the second (16 after its first step), and that gain is counted. One that runs out of steps may have up to 50 meV left. The size correction (after Kumagai and Oba) uses a static permittivity of 11 to 126 by axis. Of the structures in PBEsol, 84 began from random distortions on the reported site, at charges of +2, +1, 0, −1, −2, −3 and −4, and 29 of these came to no usable end. Where PBEsol left other forms near the best there, the lowest few were relaxed in r²SCAN+rVV10 too. Last, twelve in PBEsol began from the best structure of a nearby charge. That stage, with its finds carried to nearby charges, lowered the first supercell's own state by 0.14 eV at 0 and 0.07 eV at −1. Since the first supercell's size can decide between close structures, three more of them, at a charge of −4, were relaxed in r²SCAN+rVV10 in a larger one too. Each of two sites of Sb had its own search through the charges. The numbers here are for the site Sb1, on which the defect costs least in r²SCAN+rVV10, to within 0.05 eV, at a charge of +1.", "The levels on the other site are only for information, and are from r²SCAN+rVV10's energies in the first supercell, counted from HSE06's valence-band top. So a lower state on another site may have been missed.", "Only the nearest neighbours are listed, so longer bonds may be left out.", "An element's sites are numbered in the order in which the structure lists them.", "Every value leaves out spin–orbit coupling, which in r²SCAN+rVV10 narrows the host's gap by 0.06 eV (4%).", "The host was relaxed with its symmetry kept. On a coarser k-mesh that both codes took, VASP's gap with the supercell's PAW files differs from our DFT code's in HSE06 by −0.042 eV (−2.3%), and in DD-RSH-CAM by −0.082 eV (−4.5%). The conduction-band bottom is set by our DFT code's gap, so depths below it from VASP's cells would change by as much against VASP's own.", "DD-RSH-CAM's share of exact exchange comes from the electronic permittivity in r²SCAN, and wasn't made self-consistent. Fitted to the screening in the random-phase approximation on r²SCAN's bands, its inverse range is 1.24 Å⁻¹.", "The search can still miss a lower structure. In 91 settled defects of a random sample, twelve further random starting structures at each charge that they held lowered the least energy at some Fermi level by over 0.1 eV in 11, in r²SCAN's first supercell. The median of those falls was 0.4 eV (17% of the gap), and the largest 1.9 eV. Counting unstable charges too, 27 of 424 states fell by over 0.1 eV. This record's values include no such further random structures.", "At a charge of 0 and −1, the stage with random starts replaced the search's earlier state, for a gain of under 0.5 eV. That earlier state didn't go on to any larger supercell or hybrid, where it could be the lower. ", "To scale any error here, 0.1 eV is 5.5% of this crystal's gap in HSE06. The tests and other runs of ours that the methods' notes cite mostly used earlier builds of the programs."], "on r²SCAN+rVV10": ["Aligned by the mean electrostatic potential, HSE06's valence-band top lies 0.23 eV below r²SCAN+rVV10's, and its conduction-band bottom 0.15 eV above r²SCAN+rVV10's, whose gap is 1.45 eV with the supercell's settings. Unless it is said below, a deep level stays put while those edges move, so its depth changes by that edge's shift.", "With r²SCAN+rVV10, VASP also relaxed the states that are stable or nearly so in a larger supercell, of 120 atoms whose images lie 16.0 Å apart, and corrected them likewise. That changed their energies by −0.10 eV at +2, +0.08 eV at +1, −0.06 eV at 0, −0.10 eV at −1, −0.03 eV at −2, +0.24 eV at −3 and +0.54 eV at −4. In that cell they and the perfect crystal were last relaxed with four k-points in place of one, which by itself changed their energies by up to 0.02 eV, except that a state with a trapped or a widely spread carrier kept one, and takes that change from a state without it. The results include those changes, while the structures and the relaxation that follows a capture are the first cell's. Any other charge takes the change of the nearest one that was repeated. Counting from the valence-band top, the first cell alone gave (+2/+1) at 0.40 eV; (+1/−1) at 0.48 eV; (−1/−2) at 0.64 eV; (−2/−4) at 1.34 eV. Not all of that is settled. A still larger cell might move (−2/−4) by up to as much again, either way.", "At a charge of −2, it has 3 S at 2.23 Å, where Sb had 3 S at 2.54 Å, and lies 1.4 Å off the site. At a charge of −1, with one unpaired electron and 42% of the atoms' spin on one Cu, it has 4 S at 2.28 to 2.39 Å, where Sb had 3 S at 2.54 Å, and lies 0.9 Å off the site. At a charge of −4, it has 3 S at 2.23 Å, where Sb had 3 S at 2.54 Å, and lies 1.4 Å off the site, and one Sb atom has moved 1.0 Å off its site. At a charge of +2, it has 4 S at 2.23 Å, where Sb had 3 S at 2.54 Å, and lies 1.1 Å off the site, and one S atom has moved 1.4 Å off its site, and two S have formed a bond of 2.03 Å.", "At a charge of −1 the defect can capture an electron from the conduction-band bottom, which frees 1.11 eV. The atoms then move, by 9.2 amu^½ Å in mass-weighted distance, and give 0.49 eV to phonons, so the emission peaks at 0.63 eV. Of that relaxation, 0.14 eV is the correction for the cell's size, mostly for the ions' polarisation beyond it. The motion and its forces are only those within the cell. By the forces that set off that motion, the phonons' mean energy is 16 meV, and so the Huang–Rhys factor is 31. That makes the band 0.21 eV wide at half its height in the cold, and 0.38 eV at 300 K. The two states' parabolas cross 0.20 eV up, which is the classical barrier to capture without light. Any error in HSE06's gap passes into these energies. Stiff modes rule the phonons' mean energy, so the Huang–Rhys factor is a lower bound. This isn't the light of a transition within Cu's own d or f shells, which wasn't calculated. In our tests of an earlier version of this method in GaN, emission peaks were 0.15 to 0.9 eV too low, or 4 to 26% of its gap.", "Where Cu has a partly filled d or f shell, its levels are less sure, since r²SCAN misplaces such a shell.", "The closed shell at a charge of 0 came out unstable beside a stable open one, from whose structure it may not have been started. So a lower form or spin of it may have been missed, and its energy and levels aren't settled. At a charge of −4 a lower form was found that couldn't be counted, so its energy and levels aren't settled. That charge may be the lowest in mid-gap, so the energy there isn't settled.", "These numbers aren't settled, and are only for information. The charges that came out stable are +2, −1, −2 and −4. With the Fermi level at the valence-band top, the formation energy came out at 1.19 eV at a charge of 0 and 5.49 eV at −4. Counted from the valence-band top, the runs put the level (+2/−1) at 0.45 eV and the level (−2/−4) at 1.63 eV. In mid-gap the formation energy came out at 0.41 eV.", "With the Fermi level less than 0.71 eV below the conduction-band bottom its energy is below zero, so it would form until it had pushed the Fermi level back.", "Its structure at a charge of 0 isn't described here, and may differ by bonds that are broken or made.", "The chemical potentials rest on energies at 0 K in r²SCAN+rVV10, by our DFT code, of the elements, the host and any competing phases, each relaxed within its symmetry and searched for lower magnetic states in small cells. Those phases were picked from lists of known and predicted crystals by earlier calculations and learned potentials' estimates, so one may have been missed. Unmeasured cells that seem to be only the host with a little of the guest weren't counted.", "The potentials depend on a compound of which our lists have no measured structure. If it isn't really so stable, the defect would usually cost less."], "on HSE06": ["Our DFT code then relaxed the perfect cell and seven of the defect's structures in HSE06, on the same lattice but without dispersion forces. The perfect cell's atoms moved by up to 0.03 Å, which gained 0.14 eV, and the defect's structures were given the same moves beforehand. The valence-band top and the gap of 1.84 eV are HSE06's by our DFT code for the crystal's own cell, whose atoms were relaxed likewise, but on a k-mesh and with its symmetry kept. That widened the gap by 0.01 eV.", "The study in r²SCAN has these doubts. The closed shell at a charge of 0 came out unstable beside a stable open one, from whose structure it may not have been started. So a lower form or spin of it may have been missed, and its energy and levels aren't settled. At a charge of −4 a lower form was found that couldn't be counted, so its energy and levels aren't settled. That charge may be the lowest in mid-gap, so the energy there isn't settled. The hybrid started only from its structures, so a level beside a charge of 0 and −4 isn't settled here either.", "At a charge of 0 the relaxation missed a lower structure, that of the next charge, so its levels aren't settled.", "At each structure's end our DFT code searched for a lower electronic state, with the net spin free. The atoms were held in that search, so it can miss a state that is lower only once they have moved. For the states that count it found none more than 0.03 eV lower.", "With r²SCAN+rVV10, VASP also relaxed the states that are stable or nearly so in a larger supercell, of 120 atoms whose images lie 16.0 Å apart, and corrected them likewise. That changed their energies by −0.10 eV at +2, +0.08 eV at +1, −0.06 eV at 0, −0.10 eV at −1, −0.03 eV at −2, +0.24 eV at −3 and +0.54 eV at −4. In that cell they and the perfect crystal were last relaxed with four k-points in place of one, which by itself changed their energies by up to 0.02 eV, except that a state with a trapped or a widely spread carrier kept one, and takes that change from a state without it. HSE06 wasn't run in that cell, and its energies at those charges are given the same changes. A still larger cell might move a level by up to as much again, either way. Any other charge takes the change of the nearest one that was repeated.", "It takes more than one electron at once (negative U), and there the charge 0 lies 0.43 eV higher. (−1/−2) lies 0.64 eV above the valence-band top and 1.19 eV below the conduction-band bottom. (−2/−4) isn't settled, and came out 1.67 eV above the valence-band top and 0.17 eV below the conduction-band bottom. It takes more than one electron at once (negative U), and there the charge −3 lies 0.34 eV higher.", "Counting from the valence-band top, the study from r²SCAN+rVV10's energies, in HSE06's gap of 1.83 eV on r²SCAN's structure, has (+2/−1) at 0.45 eV; (−1/−2) at 0.71 eV; (−2/−4) at 1.63 eV. Not all of that study's levels are settled.", "At a charge of −2, it has 3 S at 2.27 Å, where Sb had 3 S at 2.50 to 2.53 Å, and lies 1.3 Å off the site. At a charge of −1, with one unpaired electron and 43% of the atoms' spin on one Cu, it has 4 S at 2.30 to 2.43 Å, where Sb had 3 S at 2.50 to 2.53 Å, and lies 0.9 Å off the site. At a charge of −4, it has 3 S at 2.27 Å, where Sb had 3 S at 2.50 to 2.53 Å, and lies 1.2 Å off the site, and 2 Sb atoms have moved 0.9 to 1.1 Å off their sites. At a charge of +1, with one unpaired electron and 43% of the atoms' spin on one Cu, it has 4 S at 2.29 to 2.33 Å, where Sb had 3 S at 2.50 to 2.53 Å, and lies 0.9 Å off the site, and 2 S atoms have moved 0.8 to 0.9 Å towards the defect's site, and two S have formed a bond of 2.08 Å. At a charge of +2, it has 4 S at 2.20 to 2.24 Å, where Sb had 3 S at 2.50 to 2.53 Å, and lies 1.1 Å off the site, and one S atom has moved 1.4 Å off its site, and two S have formed a bond of 2.00 Å.", "The defect's own relaxation in HSE06 gained 0.04 eV at +2, 0.06 eV at +1, 0.02 eV at 0, 0.03 eV at −1, 0.05 eV at −2, 0.09 eV at −3 and 0.12 eV at −4.", "The following capture's numbers are only for information, and aren't settled, since one of its two states isn't counted as stable. At a charge of +1 the defect can capture an electron from the conduction-band bottom, which frees 0.93 eV. Its luminescence isn't settled, since with the atoms held the charge of 0 came out below its relaxed state, so these numbers are only for information. The relaxation is −0.17 eV within the cell, and −0.03 eV with the correction for its size, which would put the emission's peak at 0.97 eV. This capture is at the level (+1/0), 0.90 eV above the valence-band top and 0.93 eV below the conduction-band bottom. That isn't among the levels above, since the state at a charge of 0 misses being stable by 0.43 eV where it comes nearest. In that state, it has 4 S at 2.25 to 2.35 Å, where Sb had 3 S at 2.50 to 2.53 Å, and lies 0.9 Å off the site.", "Where Cu has a partly filled d or f shell, its levels are less sure, since its starting structures and spins come from semilocal functionals, and a hybrid too can misplace such a shell. That near the conduction-band bottom, and at so high a charge, (−2/−4) may not lie in the gap at all, given the error of the correction for the cell's size."], "on DD-RSH-CAM": ["Our DFT code then relaxed the perfect cell and eight of the defect's structures in DD-RSH-CAM, on the same lattice but without dispersion forces. The perfect cell's atoms moved by up to 0.03 Å, which gained 0.10 eV, and the defect's structures were given the same moves beforehand. The valence-band top and the gap of 1.81 eV are DD-RSH-CAM's by our DFT code for the crystal's own cell, whose atoms were relaxed likewise, but on a k-mesh and with its symmetry kept. That widened the gap by 0.01 eV. DD-RSH-CAM's share of exact exchange falls from 100% at short range to 9% at long range, which is the inverse of the crystal's electronic permittivity, and is half way between at 0.4 Å.", "The study in r²SCAN has these doubts. The closed shell at a charge of 0 came out unstable beside a stable open one, from whose structure it may not have been started. So a lower form or spin of it may have been missed, and its energy and levels aren't settled. At a charge of −4 a lower form was found that couldn't be counted, so its energy and levels aren't settled. That charge may be the lowest in mid-gap, so the energy there isn't settled. The hybrid started only from its structures and what those became in the other hybrid, so a level beside a charge of 0 and −4 isn't settled here either.", "At each structure's end our DFT code searched for a lower electronic state, with the net spin free. The atoms were held in that search, so it can miss a state that is lower only once they have moved. At a charge of +2 it found a state 0.17 eV lower, with a net moment of 0.0 μB, which isn't counted, since a carrier is in a band or a wide orbital there, which gains too much by exchange with itself in so small a cell. At a charge of 0 the state that counts is that search's, with opposed moments and no net spin, and lies 0.65 eV below the state with no net spin from which the search began, which is part of its gain on relaxing.", "At a charge of 0 the defect was also relaxed from the structure and spin that it has in HSE06, which gave no clearly lower state that it holds tightly.", "With r²SCAN+rVV10, VASP also relaxed the states that are stable or nearly so in a larger supercell, of 120 atoms whose images lie 16.0 Å apart, and corrected them likewise. That changed their energies by −0.10 eV at +2, +0.08 eV at +1, −0.06 eV at 0, −0.10 eV at −1, −0.03 eV at −2, +0.24 eV at −3 and +0.54 eV at −4. In that cell they and the perfect crystal were last relaxed with four k-points in place of one, which by itself changed their energies by up to 0.02 eV, except that a state with a trapped or a widely spread carrier kept one, and takes that change from a state without it. DD-RSH-CAM wasn't run in that cell, and its energies at those charges are given the same changes. A still larger cell might move a level by up to as much again, either way. Any other charge takes the change of the nearest one that was repeated.", "As the Fermi level rises through the gap, the defect's charge seems to go from +1 to −1, then −2, then −4. (+1/−1) isn't settled: at a charge of 0, a further hole may well be held like the one before it, but this method can't show by how much. Whatever that state's energy, the charges +1 and −1 cross 0.43 eV above the valence-band top and 1.39 eV below the conduction-band bottom, so the acceptor level is at least that deep. The charge of +1 may not be stable at all, since the state at a charge of 0 may lie lower. (−1/−2) lies 1.15 eV above the valence-band top and 0.66 eV below the conduction-band bottom. (−2/−4) isn't settled, and came out 1.66 eV above the valence-band top and 0.15 eV below the conduction-band bottom. It takes more than one electron at once (negative U), and there the charge −3 lies 0.34 eV higher.", "Counting from the valence-band top, the study from r²SCAN+rVV10's energies, in HSE06's gap of 1.8 eV, has (+2/−1) at 0.45 eV; (−1/−2) at 0.71 eV; (−2/−4) at 1.63 eV. Not all of that study's levels are settled.", "At a charge of −2, it has 3 S at 2.31 Å, where Sb had 3 S at 2.50 to 2.53 Å, and lies 1.2 Å off the site. At a charge of −1, with one unpaired electron and 77% of the atoms' spin on one Cu, it has 4 S at 2.34 to 2.46 Å, where Sb had 3 S at 2.50 to 2.53 Å, and lies 0.8 Å off the site. At a charge of −4, it has 3 S at 2.31 Å, where Sb had 3 S at 2.50 to 2.53 Å, and lies 1.2 Å off the site, and 2 Sb atoms have moved 0.8 to 1.1 Å off their sites. At a charge of +1, with one unpaired electron and 77% of the atoms' spin on one Cu, it has 4 S at 2.32 to 2.38 Å, where Sb had 3 S at 2.50 to 2.53 Å, and lies 0.9 Å off the site, and 2 S atoms have moved 0.8 to 0.9 Å towards the defect's site, and two S have formed a bond of 2.08 Å.", "At a charge of +2 it can rearrange, but the best such structure that was found misses being stable by 0.29 eV where it comes nearest: it has 4 S at 2.21 to 2.26 Å, where Sb had 3 S at 2.50 to 2.53 Å, and lies 1.1 Å off the site, and one S atom has moved 1.4 Å off its site, and two S have formed a bond of 2.00 Å.", "The defect's own relaxation in DD-RSH-CAM gained 0.04 eV at +2, 0.10 eV at +1, 0.68 eV at 0, 0.07 eV at −1, 0.11 eV at −2, 0.13 eV at −3 and 0.16 eV at −4.", "At a charge of −2 the defect can capture a hole from the valence-band top, which frees 1.15 eV. The atoms then move, by 8.3 amu^½ Å in mass-weighted distance, and give 0.58 eV to phonons, so the emission peaks at 0.57 eV. Of that relaxation, 0.17 eV is the correction for the cell's size, mostly for the ions' polarisation beyond it. The motion and its forces are only those within the cell. By the forces that set off that motion, the phonons' mean energy is 19 meV, and so the Huang–Rhys factor is 31. That makes the band 0.24 eV wide at half its height in the cold, and 0.42 eV at 300 K. The two states' parabolas cross 0.14 eV up, which is the classical barrier to capture without light. Any error in DD-RSH-CAM's gap passes into these energies. Stiff modes rule the phonons' mean energy, so the Huang–Rhys factor is a lower bound. This isn't the light of a transition within Cu's own d or f shells, which wasn't calculated. This hybrid's light, as it's calculated here, wasn't checked against measurement.", "Where Cu has a partly filled d or f shell, its levels are less sure, since its starting structures and spins come from semilocal functionals, and a hybrid too can misplace such a shell. That near the conduction-band bottom, and at so high a charge, (−2/−4) may not lie in the gap at all, given the error of the correction for the cell's size.", "These further numbers aren't settled. By DD-RSH-CAM's own states, at +2, +1, 0, −1, −2, −3 and −4, (0/−1) lies 0.00 eV inside the valence band. The energy of so spread a hole depends on the cell. At its one k-point, the perfect crystal's highest filled level lies 0.22 eV below the valence-band top, and the hole gains up to 0.15 eV by exchange with itself."]}, "run_times": ["HSE06 single point, with a search for lower states, in our DFT code, 2 runs (60 atoms): 216 to 306 s each on 8 vCPUs (Intel Xeon).", "HSE06 relaxation, with a search for lower states, in our DFT code, 8 runs (60 atoms): 215 to 1,439 s each on 8 vCPUs (AMD EPYC, Intel Xeon).", "HSE06 band edges of the host in our DFT code, 2 runs (20 atoms): 41 to 46 s each on 16 vCPUs (AMD EPYC).", "HSE06 relaxation of the host's own cell in our DFT code (20 atoms): 162 s on 8 vCPUs (Intel Xeon).", "DD-RSH-CAM single point, with a search for lower states, in our DFT code, 2 runs (60 atoms): 331 to 938 s each on 8 vCPUs (AMD EPYC).", "DD-RSH-CAM relaxation, with a search for lower states, in our DFT code, 9 runs (60 atoms): 509 to 3,078 s each on 8 vCPUs (AMD EPYC, Intel Xeon).", "DD-RSH-CAM band edges of the host in our DFT code, 2 runs (20 atoms): 74 to 147 s each on 16 vCPUs (Intel Xeon).", "DD-RSH-CAM relaxation of the host's own cell in our DFT code (20 atoms): 129 s on 8 vCPUs (AMD EPYC).", "HSE06 single point of a reference in our DFT code, 2 runs (1 to 2 atoms): 14 to 64 s each on 8 vCPUs (AMD EPYC, Intel Xeon).", "r²SCAN+rVV10 single point, with a search for lower states, in our DFT code, 5 runs (60 atoms): 42 to 81 s each on 8 vCPUs (AMD EPYC, Intel Xeon).", "r²SCAN+rVV10 single point of a reference in our DFT code, 2 runs (1 to 2 atoms): 3 to 10 s each on 8 vCPUs (AMD EPYC).", "G₀W₀ of the host in our DFT code (20 atoms): 51 s on 16 vCPUs (AMD EPYC).", "G₀W₀ of a doped supercell in our DFT code (60 atoms): 88 s on 16 vCPUs (Intel Xeon)."]}